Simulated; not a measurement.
{"formula": "InSbSe", "space_group": "Cm", "property": "large polarons", "method": {"name": "r²SCAN+rVV10, by Fröhlich's model and Feynman's solution of it, from the band masses, the Born charges and the vibrations at Γ, with the response to a field in r²SCAN", "program": "dft", "known_error": "In our tests on six simple semiconductors and halides, the electrons' coupling lay within 20% of the value that follows from measurements in five (listed by Devreese, arXiv:cond-mat/0004497) and was half of it in CuCl (whose measured phonon we took from memory), and holes, edges of d or f bands and compounds of Pb, Bi or Po weren't tested."}, "notes": ["Spin–orbit coupling is left out. Where an edge is made of the levels of In or Sb or Se, other than s levels, it can change that carrier's mass severalfold, and the other values change with the mass.", "Masses are in electron masses, at the polar phonons' energy from each band edge, and α is the Fröhlich coupling. The model leaves out short-range forces, which can trap a carrier whatever its α.", "Here k is in the reciprocal vectors of the cell that is given.", "The remaining notes are on the crystal's structure and ground state.", "Without spin–orbit coupling, a narrow gap in r²SCAN+rVV10 of a compound of Sb, Te, Hg or Tl can be too wide as well as too narrow."], "caution": "Some of these results are doubtful; see the notes after them.", "structure": {"cell": {"a": 12.872, "b": 4.129, "c": 7.381, "beta": 115.65}, "sites": [["In", "2a", 0, 0, 0], ["In", "2a", 0.2273, 0, 0.6477], ["Sb", "2a", 0.2315, 0, 0.0343], ["Sb", "2a", 0.8854, 0, 0.2563], ["Se", "2a", 0.4497, 0, 0.7414], ["Se", "2a", 0.6363, 0, 0.4209]], "relaxed_in": "r²SCAN+rVV10", "starting_structure": "a calculated one from the Alexandria database"}, "values": {"electron_frohlich_coupling": 0.348, "electron_polaron_binding_meV": 5.9, "electron_polaron_mass_m_e": 0.19, "hole_frohlich_coupling": 0.67, "hole_polaron_binding_meV": 11, "hole_polaron_mass_m_e": 0.56, "mean_longitudinal_polar_phonon_meV": 17}, "ground_state": {"method": "r²SCAN+rVV10", "program": "dft", "energy_above_hull_meV_per_atom": 31, "magnetic_order": "none"}, "notes_on_the_results": {"notes": ["ε∞ is 12.03 and ε₀ is 17.9, and 1/ε∞ − 1/ε₀, as a mean over directions, is 0.0267. The longitudinal polar modes that screen most lie between 8 and 27 meV. One mean stands for them only roughly.", "Electrons, at a point near k = (0.59, 0, 0.09): the conductivity mass is 0.18, and α uses ⟨√m⟩² = 0.20. Summed over the polar modes, α is 0.35, and with a mean phonon of 17 meV the length √(ħ/2mω) is 33.9 Å. The polaron is bound by 5.9 meV, and its mass is 0.19. By direction and band, the masses run from about 0.12 to 0.45 or more, so one mass stands for them only roughly.", "Holes, at a point near k = (0.54, 0, −0.11): the conductivity mass is 0.48, and α uses ⟨√m⟩² = 0.71. Summed over the polar modes, α is 0.67, and with a mean phonon of 17 meV the length √(ħ/2mω) is 17.8 Å. The polaron is bound by 11.4 meV, and its mass is 0.56. With the band's anisotropy, the coupling adds to the polaron's mass, to first order, as α = 0.89 would in a round band. By direction and band, the masses run from about 0.21 to 1.9 or more, so one mass stands for them only roughly. At 0.27 Å⁻¹ from this edge the band is still within 0.02 eV of it, where even the heaviest fitted mass would put it 0.14 eV away. So the band is flatter along that way than the model takes it to be, or has another valley there, and these carriers' values are rough.", "Each band within 0.12 eV of an edge is calculated out to 0.4 Å⁻¹ from it, and interpolated smoothly between the calculated directions. The conductivity mass is from the carriers' mean squared speed in those bands, by Boltzmann's weights. Their kT is set to two fifths of the phonons' energy, so that a parabolic band's current would be carried at that energy.", "For the coupling and the range of masses, a band is taken as a parabola in each direction, which understates α and the polaron's mass where it flattens further out. Where it doesn't reach the phonons' energy, the parabola is fitted where it comes nearest to that, and is rough. In the coupling, a split-off band counts by its Boltzmann factor at 300 K, or is left out if it's over 0.04 eV away and flat in some direction. A polaron's mass is the conductivity mass times the factor that Feynman's whole solution gives for the ellipsoid that best fits its band.", "With so narrow a calculated gap, ε∞ and a light band's mass can be far off, and the polarons' values with them."]}, "run_times": {"this_property": ["r²SCAN+rVV10 finite-difference Γ-point phonons with their ground state (6 atoms, 144 k-points): 96 s on 16 vCPUs (Intel Xeon).", "r²SCAN DFPT permittivity and Born charges with their ground state (6 atoms, 144 k-points, 864-point k-mesh for the density and further k-points of its own for the field's response): 79 s on 16 vCPUs (AMD EPYC).", "r²SCAN+rVV10 single point with band energies, 2 runs (6 atoms, 60 k-points, bands at 197 k-points): 9 to 17 s each on 16 vCPUs (Intel Xeon).", "r²SCAN+rVV10 single point with band energies, 6 runs (6 atoms, 60 k-points): from 7 s (bands at 1 k-point) to 10 s (bands at 23 k-points) on 4 vCPUs (Intel Xeon), summing to 51 s.", "r²SCAN+rVV10 single point with band energies (6 atoms, 60 k-points, bands at 197 k-points): 32 s on 4 vCPUs (Intel Xeon).", "Together these used 59 vCPU-minutes."]}}